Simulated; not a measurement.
{"formula": "Ti2VO3(PO4)", "space_group": "P1", "property": "Bader charges", "method": {"name": "r²SCAN+U (U = 1.4 eV on Ti and 1 eV on V), with Bader's analysis of the density", "program": "our DFT code", "known_error": "In our tests on over 100 crystals, our DFT code's and VASP's mean charges of an element differed by 0.01 e in the median, and by about 0.3 e at most, in perchlorates, where our DFT code's match a calculation with all the electrons."}, "notes": ["Sites are numbered by element in the order of the structure's list, and are given only where an element's atoms differ by 0.05 e or more.", "A Bader charge is not an oxidation state: in a salt it's usually smaller, and in an alloy it also counts how the atoms share the space.", "Our own script averages the atoms' charges, and gives any maximum of the density on a bond between two like atoms of a non-metal or metalloid to those atoms.", "The remaining notes are on the crystal's structure and ground state.", "In our tests on oxides, the gap in r²SCAN with a U missed measured ones by 0.5 eV on average, and was about as often too wide as too narrow.", "r²SCAN+U can choose the wrong magnetic order, or give one to a crystal that really has none.", "With a U, an order of the d orbitals can distort a crystal far more than it really does."], "caution": "The crystal's structure or ground state is in some doubt; see the notes after the results.", "values": {"mean_charges_e": {"Ti": 2.2, "V": 1.62, "P": 3.89, "O": -1.42}, "charges_of_unlike_sites_e": {"Ti1": 2.34, "Ti2": 2.07, "O1": -1.55, "O2": -1.23, "O3": -1.26, "O4": -1.55, "O5": -1.27, "O6": -1.56, "O7": -1.5}, "mean_basin_volumes_Å3": {"Ti": 8.4, "V": 10.7, "P": 2.7, "O": 14.4}}, "structure": {"cell": {"a": 4.878, "b": 5.327, "c": 5.385, "alpha": 106.62, "beta": 97.4, "gamma": 97.36}, "sites": [["Ti", "1a", 0, 0, 0], ["Ti", "1a", 0.392, 0.568, 0.9552], ["V", "1a", 0.4057, 0.9381, 0.572], ["P", "1a", 0.8146, 0.476, 0.4774], ["O", "1a", 0.0729, 0.675, 0.6699], ["O", "1a", 0.2, 0.8309, 0.1857], ["O", "1a", 0.214, 0.2047, 0.8417], ["O", "1a", 0.6297, 0.6276, 0.3385], ["O", "1a", 0.6302, 0.8616, 0.8862], ["O", "1a", 0.6463, 0.3296, 0.6298], ["O", "1a", 0.9483, 0.289, 0.2767]], "relaxed_in": "r²SCAN+U (U = 1.4 eV on Ti and 1 eV on V)", "starting_structure": "a calculated one from the Open Quantum Materials Database"}, "ground_state": {"method": "r²SCAN+U", "program": "our DFT code", "energy_above_hull_meV_per_atom": 57, "magnetic_order": "antiferromagnetic"}, "notes_on_the_results": {"notes": ["The remaining notes are on the crystal's structure and ground state.", "The crystal's relaxation began in space group Cm with 11 atoms in the primitive cell, and didn't keep that symmetry."]}, "run_times": {"this_property": ["Our DFT code, r²SCAN+U single point with Bader charges (22 atoms, 168 k-points, spin-polarised): 2.2 min on 16 vCPUs (AMD EPYC)."]}}